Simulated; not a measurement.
{"molecule": "YH(OEt)2", "what": "The cross section and rate for the ionisation of diethoxohydridoyttrium by electrons, with its polarisability, in the gas", "formula": "C4H11O2Y", "ligands": {"OEt": "ethoxo"}, "about": "Each species is calculated as one molecule in vacuum, in its lowest form found. Molecules are chosen to fill series, and some have never been made.", "series": ["The ions of MH(OEt)2, in the gas", "The ions of Y(OEt)2X, in the gas", "The ions of YHX2, in the gas", "The ions of YH₃₋ₙ(OEt)ₙ, in the gas"], "method": {"structure": "The lowest form found of the neutral, a singlet, from starts that the learned potential OrbMol-v2 proposed. It was relaxed in ωB97X-D3(BJ), in PySCF.", "cross_section": "The binary-encounter-Bethe (BEB) model of Kim and Rudd (Phys. Rev. A 50, 3954), a formula with no fitted constant, on the binding and kinetic energies of Hartree–Fock orbitals from PySCF 2.15.1. Those are in def2-TZVP. The level with the largest share (99%) of the orbital that ωB97X-D3(BJ)'s ion lacks is moved to ωB97M-V's vertical ionisation energy, as is any that lies above that, and the others keep Hartree–Fock's energies, which are often too deep. The rates depend strongly on those levels, so they're rougher than the peak. It's the total over all the ions that a collision gives, but leaves out excitation followed by autoionisation. Orbitals of like energies are listed together. Atoms beyond Ne have that basis uncontracted, and SBKJC core potentials, after Huo and Kim (Chem. Phys. Lett. 319, 576). Ionisation from those cores is left out.", "on_G₀W₀'s_levels": "The same sum, on ωB97X-D3(BJ)'s orbitals in that basis, with their binding energies from PySCF's G₀W₀ (density-fitted, by analytic continuation), and with no level moved. Each estimates a band of the photoelectron spectrum, without spin–orbit coupling, though beyond about 20 eV a real band often breaks up into satellites. Levels that DFT puts deeper than 40 eV only keep DFT's energies, and are marked so. A level's make-up is Löwdin's, in the free atoms' orbitals.", "dipole_and_polarisability": "ωB97M-V without its VV10 term, in PySCF, with all electrons in x2c-TZVPPall and diffuse functions. The polarisability is the electronic part alone, from the dipole in small static fields."}, "checks_against_measurements": ["On 1 measured peak cross section of a transition metal's compound, BEB on Hartree–Fock's levels is off by 0.30 Å² (2.0%), but that is too few to judge. BEB on G₀W₀'s levels is off by 9.7%.", "The rates, and the cross sections away from the peak, aren't checked.", "On 23 measured first photoelectron bands of transition metals' compounds (mostly closed shells), G₀W₀ is off by a mean of 0.25 eV (2.6%) and at most 0.7 eV, which passes the limit of 5% that was set beforehand. Their deeper levels aren't checked.", "On 16 measured polarisabilities (of hydrides, halides, three metallocenes and OsO4), ωB97M-V is off by a mean of 0.31 Å³ (3.6%), which passes the limit of 6% that was set beforehand, as do its trends. It had no case like this one, so this counts as unchecked."], "vertical_ionisation_energy_eV": {"ωB97M-V": 8.95, "PBE0-D3(BJ)": 8.48, "r²SCAN-D4": 8.14, "B2GP-PLYP-D3(BJ)": 8.66, "CCSD(T)": 8.8}, "Hartree–Fock_orbitals_[binding_eV,kinetic_eV,electrons]": [[9.5, 15.6, 2, "moved to the ionisation energy"], [11.4, 49.0, 6], [11.6, 49.8, 2], [14.0, 33.8, 6], [14.3, 31.8, 2], [15.4, 44.4, 4], [16.5, 39.8, 2], [17.0, 40.6, 2], [17.1, 28.4, 4], [22.2, 39.9, 4], [26.9, 40.3, 4], [33.3, 55.8, 2], [34.0, 54.5, 2], [35.5, 36.6, 2], [36.4, 51.0, 2], [37.4, 49.0, 2], [60.6, 24.3, 2], [305.9, 436.0, 8], [558.1, 794.4, 4]], "BEB_cross_section_Å²": {"10 eV": 0.268, "12 eV": 0.929, "15 eV": 2.65, "20 eV": 6.48, "30 eV": 12.1, "50 eV": 17.0, "70 eV": 18.2, "100 eV": 18.0, "200 eV": 14.6, "500 eV": 8.68, "1000 eV": 5.29}, "its_peak": {"eV": 78, "Å²": 18.3}, "BEB_rate_coefficient_for_Maxwellian_electrons_m³_per_s": {"kT = 2 eV": {"value": 5.1e-16, "with_the_methods'_highest_and_lowest_ionisation_energies": [5.1e-16, 7.7e-16]}, "kT = 3 eV": {"value": 3.8e-15, "with_the_methods'_highest_and_lowest_ionisation_energies": [3.8e-15, 4.9e-15]}, "kT = 5 eV": {"value": 2.4e-14, "with_the_methods'_highest_and_lowest_ionisation_energies": [2.4e-14, 2.7e-14]}, "kT = 10 eV": {"value": 1.2e-13, "with_the_methods'_highest_and_lowest_ionisation_energies": [1.2e-13, 1.3e-13]}}, "on_G₀W₀'s_levels": {"G₀W₀_levels_[binding_eV,kinetic_eV,electrons,make-up]": [[8.9, 18.4, 2, "67% H 1s"], [10.1, 53.5, 4, "68% O 2p"], [10.4, 49.4, 4, "57% O 2p"], [13.2, 34.0, 6, "46% C 2p, 35% H 1s"], [13.5, 32.7, 2, "48% C 2p, 36% H 1s"], [14.1, 43.7, 4, "53% C 2p, 32% O 2p"], [15.2, 40.4, 2, "44% C 2p, 29% O 2p"], [15.6, 41.3, 2, "38% C 2p, 36% O 2p"], [15.9, 27.7, 4, "58% C 2p, 25% H 1s"], [20.0, 41.2, 4, "31% H 1s, 30% C 2s"], [23.7, 41.8, 4, "49% C 2s, 27% H 1s"], [29.2, 64.9, 4, "48% O 2s"], [32.7, 38.8, 6, "87% Y 4p"], [53.6, 24.5, 2, "98% Y 4s", "DFT's"], [280.0, 435.5, 8, "99% C 1s", "DFT's"], [522.0, 793.8, 4, "100% O 1s", "DFT's"]], "BEB_cross_section_Å²": {"10 eV": 0.275, "12 eV": 1.41, "15 eV": 3.62, "20 eV": 8.12, "30 eV": 14.4, "50 eV": 19.6, "70 eV": 20.9, "100 eV": 20.4, "200 eV": 16.3, "500 eV": 9.65, "1000 eV": 5.86}, "its_peak": {"eV": 76, "Å²": 20.9}, "BEB_rate_coefficient_for_Maxwellian_electrons_m³_per_s": {"kT = 2 eV": 7e-16, "kT = 3 eV": 5.1e-15, "kT = 5 eV": 3e-14, "kT = 10 eV": 1.5e-13}, "agreement": "Its first level, at 8.87 eV, is 1% below ωB97M-V's vertical ionisation energy. Its peak is 14% above that on Hartree–Fock's levels, and its rate at kT = 3 eV is 32% above theirs."}, "in_ωB97M-V": {"dipole_moment_D": 2.86, "mean_polarisability_Å³": 15.6}, "atoms_in_ωB97X-D3(BJ)_Å": "Y 0.000 0.000 0.000; H -1.499 -0.905 1.049; C 0.958 2.997 -2.561; C -0.348 2.871 -1.785; O -0.374 1.717 -0.993; H 0.968 3.912 -3.177; H 1.097 2.131 -3.229; H 1.816 3.037 -1.870; H -0.488 3.763 -1.144; H -1.201 2.855 -2.491; C 3.933 -0.076 -0.975; C 3.165 -1.201 -0.291; O 1.826 -0.856 -0.070; H 3.921 0.835 -0.354; H 3.476 0.169 -1.948; H 4.984 -0.359 -1.149; H 3.215 -2.116 -0.911; H 3.648 -1.449 0.674", "run_times": ["ωB97X-D3(BJ) relaxations of a neutral species, with its vibrations, and its single points in four functionals and with spin–orbit coupling, and its ions at that structure, its Hartree–Fock orbitals and its dipole in small fields, in PySCF (18 atoms): 830 s on 8 vCPUs (Intel Xeon).", "ωB97X-D3(BJ) single points of a neutral and its cation, with the neutral's Hartree–Fock orbitals and G0W0 levels, in PySCF (18 atoms): 122 s on 8 vCPUs (AMD EPYC)."]}